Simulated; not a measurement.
{"formula": "K2BaSnTe4", "space_group": "I-42m", "property": "electric field gradients and quadrupole couplings", "method": {"name": "r²SCAN+rVV10", "program": "dft", "known_error": "In our tests on 74 crystals, 83 quadrupole couplings of various elements lay typically 10% from the measured ones, and within 25% four times in five, though small ones can be far off."}, "notes": ["The gradients are for atoms at rest. Vzz is the tensor's principal value of largest size. A coupling is the size of eQVzz/h, for the isotope's tabulated quadrupole moment Q (Stone, IAEA, INDC(NDS)-0833, 2021).", "Spin–orbit coupling is left out, which can move the gradients at and beside Sn and Te. In our tests it moved some heavy elements' by next to nothing, and Bi's in Bi₂Se₃ by over half.", "The remaining notes are on the crystal's structure and ground state.", "Without spin–orbit coupling, a narrow gap in r²SCAN+rVV10 of a compound of Sb, Te, Hg or Tl can be too wide as well as too narrow."], "values": {"sites": {"K": {"Vzz_1e21_V_per_m2": -1.59, "asymmetry": 0.37, "Vzz_axis": "at right angles to c", "isotope": "39K", "quadrupole_coupling_size_MHz": 2.32, "highest_NQR_line_MHz": 1.18}, "Ba": {"Vzz_1e21_V_per_m2": -8.36, "asymmetry": 0.0, "isotope": "137Ba", "quadrupole_coupling_size_MHz": 47.7, "highest_NQR_line_MHz": 23.9}, "Sn": {"Vzz_1e21_V_per_m2": 0.41, "asymmetry": 0.0}, "Te": {"Vzz_1e21_V_per_m2": 54.6, "asymmetry": 0.16}}}, "structure": {"cell": {"a": 8.402, "c": 8.339}, "sites": [["K", "4c", 0, 0.5, 0], ["Ba", "2a", 0, 0, 0], ["Sn", "2b", 0, 0, 0.5], ["Te", "8i", 0.1925, 0.1925, 0.3082]], "relaxed_in": "r²SCAN+rVV10", "starting_structure": "a calculated one from the Materials Project"}, "ground_state": {"method": "r²SCAN+rVV10", "program": "dft", "energy_above_hull_meV_per_atom": 2, "magnetic_order": "none"}, "run_times": {"this_property": ["r²SCAN+rVV10 single point with electric field gradients (8 atoms, 5×5×5 k-mesh): 23 s on 4 vCPUs (Intel Xeon)."]}}